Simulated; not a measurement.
{"formula": "Au4Al3Sn", "space_group": "Pmm2", "property": "electric field gradients and quadrupole couplings", "method": {"name": "r²SCAN", "program": "dft", "known_error": "These runs use's own PAW data, which differ from the ground state's."}, "notes": ["The gradients are for atoms at rest. Vzz is the tensor's principal value of largest size. A coupling is the size of eQVzz/h, for the isotope's tabulated quadrupole moment Q (Stone, IAEA, INDC(NDS)-0833, 2021). A site's number counts its element's sites in the structure's order.", "Spin–orbit coupling is left out, which can move the gradients at and beside Au and Sn. In our tests it moved some heavy elements' by next to nothing, and Bi's in Bi₂Se₃ by over half."], "caution": "Some of these results are doubtful; see the notes after them.", "values": {"sites": {"Au1": {"Vzz_1e21_V_per_m2": 14.8, "asymmetry": 0.17, "Vzz_axis": "along a", "isotope": "197Au", "quadrupole_coupling_size_MHz": 195, "highest_NQR_line_MHz": 98.1}, "Au2": {"Vzz_1e21_V_per_m2": -15.2, "asymmetry": 0.59, "Vzz_axis": "along b", "isotope": "197Au", "quadrupole_coupling_size_MHz": 201, "highest_NQR_line_MHz": 106}, "Au3": {"Vzz_1e21_V_per_m2": 18.0, "asymmetry": 0.36, "Vzz_axis": "along a", "isotope": "197Au", "quadrupole_coupling_size_MHz": 238, "highest_NQR_line_MHz": 122}, "Au4": {"Vzz_1e21_V_per_m2": 17.9, "asymmetry": 0.26, "Vzz_axis": "along a", "isotope": "197Au", "quadrupole_coupling_size_MHz": 236, "highest_NQR_line_MHz": 119}, "Al1": {"Vzz_1e21_V_per_m2": -1.24, "asymmetry": 0.64, "isotope": "27Al", "quadrupole_coupling_size_MHz": 4.4, "highest_NQR_line_MHz": 1.24}, "Al2": {"Vzz_1e21_V_per_m2": 1.11, "asymmetry": 0.12, "isotope": "27Al", "quadrupole_coupling_size_MHz": 3.92, "highest_NQR_line_MHz": 1.17}, "Al3": {"Vzz_1e21_V_per_m2": 1.09, "asymmetry": 0.05, "isotope": "27Al", "quadrupole_coupling_size_MHz": 3.86, "highest_NQR_line_MHz": 1.16}, "Sn": {"Vzz_1e21_V_per_m2": -6.59, "asymmetry": 0.86}}}, "structure": {"cell": {"a": 3.382, "b": 4.177, "c": 10.303}, "sites": [["Au", "1a", 0, 0, 0], ["Au", "1b", 0, 0.5, 0.1988], ["Au", "1c", 0.5, 0, 0.4858], ["Au", "1d", 0.5, 0.5, 0.6691], ["Al", "1a", 0, 0, 0.7231], ["Al", "1b", 0, 0.5, 0.4448], ["Al", "1c", 0.5, 0, 0.2391], ["Sn", "1d", 0.5, 0.5, 0.9308]], "relaxed_in": "r²SCAN", "starting_structure": "a guess, made by putting other elements into another crystal's structure, and relaxing or resizing it with learned potentials"}, "ground_state": {"method": "r²SCAN", "program": "dft", "energy_above_hull_meV_per_atom": 102, "magnetic_order": "none"}, "notes_on_the_results": {"notes": ["By Löwdin's projections in the DFT code, Au2's d orbitals hold 9.61 electrons, and dxy + dx²−y² − (dxz + dyz)/2 − dz² is +0.02, with z along the axis of Vzz; Au3's d orbitals hold 9.58 electrons, and dxy + dx²−y² − (dxz + dyz)/2 − dz² is −0.03, with z along the axis of Vzz; Au4's d orbitals hold 9.58 electrons, and dxy + dx²−y² − (dxz + dyz)/2 − dz² is −0.03, with z along the axis of Vzz. These counts move charge from anions to cations, so they compare only between sites with like neighbours, and to about 0.03 electron. A positive imbalance makes Vzz more positive, but uneven p orbitals, which aren't counted, often outweigh it.", "The gradient at Au1, Au2, Au3 and Au4 is less sure than the known error says. Those of linear gold(I) were 11 to 38% too small, and those of square-planar gold(III) up to 1.9 mm/s off, most of all where the measured one is near zero.", "At Al1, Al2, Al3 and Sn, a coarser mesh of k-points may change the gradient by up to a quarter, or by 0.04 × 10²¹ V/m² where it is small.", "Where the asymmetry is near 1, Vzz's sign and axis say little."]}, "run_times": {"this_property": ["r²SCAN single point with electric field gradients (8 atoms, 2,640 k-points): 6.6 min on 4 vCPUs (Intel Xeon).", "r²SCAN single point with electric field gradients on a coarser k-mesh as a check (8 atoms, 1,320 k-points): 1.8 min on 4 vCPUs (Intel Xeon).", "r²SCAN single point (8 atoms, 594 k-points): 79 s on 4 vCPUs (Intel Xeon).", "Together these used 39 vCPU-minutes."]}}